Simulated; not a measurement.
{"formula": "SrNi3Ge2", "space_group": "P6_3/mmc", "property": "band gap", "method": {"name": "HSE06, without phonons or spin–orbit coupling", "program": "dft", "known_error": "In our tests HSE06 closed several narrow gaps, of up to 0.3 eV, and an optical one of 0.75 eV. A zero can also be false where the real crystal has a lower symmetry."}, "values": {"band_gap_eV": 0.0}, "structure": {"cell": {"a": 4.019, "c": 14.213}, "sites": [["Sr", "2b", 0, 0, 0.25], ["Ni", "2a", 0, 0, 0], ["Ni", "4f", "1/3", "2/3", 0.0716], ["Ge", "4f", "1/3", "2/3", 0.5945]], "relaxed_in": "r²SCAN", "starting_structure": "a calculated one from the Materials Project"}, "ground_state": {"method": "r²SCAN", "program": "dft", "energy_above_hull_meV_per_atom": 4, "band_gap_eV": 0.0, "magnetic_order": "none"}, "run_times": {"this_property": ["HSE06 single point with band energies (12 atoms, 98 k-points, bands at 5 k-points): 1.7 min on 16 vCPUs (AMD EPYC)."]}}